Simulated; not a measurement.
{"formula": "CoIr3", "space_group": "P4/mmm", "property": "plasma frequency and Fermi velocity", "method": {"name": "r²SCAN", "program": "The DFT code and BoltzTraP2 26.3.1", "known_error": "In our tests on 28 metals, its plasma frequencies missed the measured ones by 13% in the median and were mostly too high, most of all in the magnets Fe and FeSn, at 1.7 and 2.6 times the measured."}, "notes": ["BoltzTraP2 interpolated the bands from 845 irreducible k-points. The sums over the Fermi surface are at 300 K, without spin–orbit coupling. The plasma frequency is Drude's, unscreened. All electrons are taken to have one mean free path λ, which isn't calculated. Correlations that make electrons heavier are left out.", "These are the figures of the magnetic order that is given, and can change much with that order.", "The remaining notes are on the crystal's structure and ground state.", "r²SCAN puts the magnetic metals Cr, Fe and Co too low in energy beside many of their compounds, so one that has been made can seem unstable, most of all where that element is among its competing phases.", "r²SCAN can give a metal moments that are too large, or that the real one lacks, and can choose the wrong order."], "caution": "The crystal's structure or ground state is in some doubt; see the notes after the results.", "values": {"plasma_frequency_eV": 7.39, "rms_fermi_velocity_1e5_m_per_s": 5.78, "resistivity_times_mean_free_path_1e-16_ohm_m2": 5.68, "lowest_plasma_frequency_eV": 6.52, "highest_plasma_frequency_eV": 7.78, "resistivity_times_mean_free_path_along_best_axis_1e-16_ohm_m2": 5.07, "resistivity_times_mean_free_path_along_worst_axis_1e-16_ohm_m2": 7.45, "spin_polarisation_of_current_percent": -9}, "structure": {"cell": {"a": 2.698, "c": 7.382}, "sites": [["Co", "1a", 0, 0, 0], ["Ir", "1b", 0, 0, 0.5], ["Ir", "2h", 0.5, 0.5, 0.2401]], "relaxed_in": "r²SCAN", "starting_structure": "a calculated one from the Alexandria database"}, "ground_state": {"method": "r²SCAN", "program": "dft", "energy_above_hull_meV_per_atom": 30, "magnetic_order": "ferromagnetic"}, "notes_on_the_results": {"notes": ["The plasma frequency is 7.78 eV in the ab plane and 6.52 along c, with a root mean square of 7.39.", "The resistivity times λ is 5.07 × 10⁻¹⁶ Ω m² in the ab plane and 7.45 along c, with a harmonic mean of 5.68.", "The mean plasma frequency is 4.99 eV for the majority spin and 5.44 eV for the minority spin, which add in squares. In these sums the two spins have 0.31 and 0.53 states per eV and atom, with root-mean-square velocities of 6.42 and 5.37 × 10⁵ m/s. With one relaxation time, the current's spin polarisation is 9%, in favour of the minority spin.", "The remaining notes are on the crystal's structure and ground state.", "Another structure of this formula, one built by analogy with a form of NiIr₃, in space group I4/mmm, lies 27 meV per atom below the crystal."]}, "run_times": {"this_property": ["r²SCAN single point with band energies, 5 runs (4 atoms, 4,624 k-points, spin-polarised): from 13 s (bands at 140 k-points) to 17 s (bands at 845 k-points) on 16 vCPUs (AMD EPYC), summing to 76 s.", "BoltzTraP2, band interpolation and Boltzmann transport, 3 runs (4 atoms): from 31 s (18 bands, 140 irreducible k-points) to 38 s (19 bands, 845 irreducible k-points) on 4 vCPUs (Intel Xeon), summing to 1.8 min.", "Together these used 27 vCPU-minutes."]}}